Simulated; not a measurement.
{"formula": "Ba2CoGe2O7", "space_group": "P-42_1m", "property": "barrier to an ion's migration", "of": {"ion": "Ba", "charge": 2, "mechanism": "interstitial", "path": "the easiest"}, "method": {"name": "r²SCAN+U (U = 2.3 eV on Co) in a supercell, on paths from nudged elastic bands in the learned potential PET-OMat", "program": "The DFT code, with UPET 0.3.1 and ASE 3.30 for the paths", "known_error": "For insulators' own interstitials we have compared only four barriers with measurements, and plain r²SCAN was 0.2 to 0.4 eV too low for F in three fluorites, and 0.06 for Ag in AgBr; none of those tests was on a magnet."}, "notes": ["The barrier is the least energy, above the lowest form of one isolated interstitial, at which the hops that were found join into an endless path. The energy to make the interstitial, its binding to other defects, and zero-point motion are left out.", "The supercell has 48 atoms and repeats every 10.1 Å, with the crystal's lattice held. The interstitial is made by adding Ba²⁺, against a uniform background charge, so no polaron goes with it.", "The potential's own figures and the hops' lengths come from structures that the learned potential PET-OMat relaxed and DFT didn't. The potential was trained on PBE, and has no notion of charge.", "The search follows a limited number of forms and hops, and can miss a lower path.", "Fixed settings of the search for hops, unless a run says otherwise: BFGS relaxes the defect's forms to 0.015 eV/Å or for 150 steps, whichever comes first. Each hop is first relaxed halfway along, in up to 5 of the roomiest ways past the atoms in between. Only hops that may bear on a barrier, and a few more, get a band, by one of those ways. Another way gets one only if its middle lies below that band's top, so a lower way can be missed. A band starts with 5 to 9 images between its ends, and has springs of 1 eV/Å² and the improved tangent. FIRE moves it to 0.3 eV/Å or for 25 steps, and then, with its top image climbing and looser limits for the others, to 0.04 eV/Å or for 80 steps. A band that passes a resting place is split there. A top image that hasn't settled is then moved on its own, by BFGS. A hop is given up if its ends relax to other places, if over 0.12 eV/Å is left on its top image, or if an atom jumps over 2.2 Å between images. In a larger cell BFGS relaxes each form and saddle to 0.01 eV/Å or for 110 steps, with a saddle kept from moving along its unstable mode, or along its band if none is found. It counts as lost there if its fastest atom's distance to one of its 4 nearest neighbours changes by over 0.3 Å. Any band still running 120 minutes into the search is stopped, and so is any relaxation at 180 minutes.", "Fixed settings of the denser bands in PET-OMat: up to 12 hops that still have no saddle, and may decide the easiest path or the barrier that was asked for, get such bands from two starts, and keep the lower. Those have 7 to 35 images between their ends, whatever number the run has set, and springs of 5 eV/Å². FIRE moves them whole for up to 250 steps, and only then do their top images climb, by BFGS. They are given up 220 minutes into the search, and in this potential the search's other two limits on time are 180 minutes longer than usual.", "Fixed settings of DFT's correction of a hop: it takes up to 10 quasi-Newton steps, which start from the potential's force constants and move no atom over 0.2 Å. They end once the next is predicted to change the energy by under 0.02 eV, or 0.06 after the last that is allowed, and that change is added. A saddle whose first forces reach 0.15 eV/Å (rms) is also tested by a step off it, if any step is left.", "The remaining notes are on the crystal's structure and ground state.", "In our tests on oxides, the gap in r²SCAN with a U missed measured ones by 0.5 eV on average, and was about as often too wide as too narrow.", "r²SCAN+U can choose the wrong magnetic order, or give one to a crystal that really has none."], "caution": "Some of these results are doubtful; see the notes after them.", "values": {"barrier_eV": 0.74, "path_crosses_the_crystal": "along ⟨110⟩, or along a like direction in a separate row", "hops_calculated_in_DFT": [{"between": "two like interstitial sites", "atoms_move_by_Å": [3.36, 2.99], "saddle_above_the_lowest_form_eV": 0.74}, {"between": "two like interstitial sites", "atoms_move_by_Å": [2.94, 2.94], "saddle_above_the_lowest_form_eV": 0.74}, {"between": "two like interstitial sites", "atoms_move_by_Å": [2.99, 2.94], "saddle_above_the_lowest_form_eV": 0.74}], "neighbours_of_the_ion_that_moves_farthest": {"at_the_limiting_saddle": "4 O at 2.47 to 2.71 Å, 1 more O at 3.13 Å and 2 Co at 3.18 to 3.32 Å", "nearest_other_atom_there": "O at 3.20 Å", "nearest_O_there_had_they_not_moved": "2.03 to 2.86 Å", "nearest_O_when_it_is_on_its_lattice_site": "8 at 2.68 to 3.00 Å"}, "by_the_learned_potential_alone": {"barrier_without_size_correction_eV": 0.62, "energies_along_the_limiting_hop_without_size_correction_eV": [0.06, 0.23, 0.47, 0.62, 0.41, 0.2, 0.05], "limiting_hop_bows_by_Å": 0.1}}, "structure": {"cell": {"a": 8.398, "c": 5.564}, "sites": [["Ba", "4e", 0.1653, 0.6653, 0.4923], ["Co", "2a", 0, 0, 0], ["Ge", "4e", 0.3592, 0.8592, 0.0397], ["O", "2c", 0, 0.5, 0.8411], ["O", "4e", 0.3616, 0.8616, 0.7297], ["O", "8f", 0.0795, 0.1843, 0.8123]], "relaxed_in": "r²SCAN+U (U = 2.3 eV on Co)", "starting_structure": "a measured one from the Crystallography Open Database"}, "ground_state": {"method": "r²SCAN+U", "program": "dft", "energy_above_hull_meV_per_atom": 0, "magnetic_order": "antiferromagnetic"}, "notes_on_the_results": {"notes": ["As the potential relaxes it in this supercell, without DFT, the interstitial is at (0.01, 0.03, 0.57), with 4 O at 2.44 to 2.68 Å, 3 more O at 3.17 Å, 2 Co at 3.31 to 3.39 Å and 4 Ba at 3.49 to 3.78 Å.", "As the potential relaxes it, the interstitial has equivalent places 0.6 Å apart, which the search counts as one. No saddle was sought for the step between them, so if the path needs that step, the barrier may be higher.", "The barrier isn't corrected for the strain between the defect and its periodic copies, which is often worth 0.1 eV. The potential's correction, from a cell of 288 atoms (16.8 Å), wasn't applied, since not every form and saddle could be followed into that cell. By a sum over point charges, the charge's interaction with its copies makes the barrier too high by about 0.8 eV divided by the static permittivity, which wasn't calculated.", "The supercell's net moment is 0.0 μB with the interstitial at rest, and 0.0 at the saddle. Each was started from one pattern of spins, and other states of the spins or orbitals, which weren't searched, could shift the barrier.", "On the potential's interstitial and saddle, r²SCAN+U found forces of 0.49 eV/Å (rms). Relaxing them in r²SCAN+U moved atoms by up to 0.69 Å. That took 8 steps for the interstitial and 1 step for the saddle.", "Of 10 candidate hops, the potential has a finished band for 8. With no correction for the cell's size, it has the limiting hop's top at 0.62 eV. The lowest hops that this calculation left to the potential are one of 5.56 Å along c, with its top at 2.79 eV; one in which 2 atoms move together, by 5.49 and 2.99 Å, at 3.36 eV; one in which 2 atoms move together, by 5.82 and 2.94 Å, at 3.42 eV. Those with no finished band include one of 0.87 Å, whose roughly relaxed middle lies at 0.07 eV.", "By the potential alone, on structures that it relaxed and with its size corrections, joining hops into one network in the ab plane takes no more than its own easiest path. That path's saddle has no such correction, and can be 0.2 eV off, or more if it was lost in the larger cell by sliding towards a lower way.", "No barrier is given for all three directions, since one candidate hop's saddle wasn't reached or wasn't sought, and the learned potential's rough energy halfway along it, 2.84 eV in this supercell, leaves open that this hop gives a lower path, once 0.05 eV is allowed for that energy's error.", "To the potential this lattice is squeezed, with a mean pressure of 2.6 GPa, which can shift its own values. PET-OMat learned the oxides and fluorides of Co with a Hubbard U. PET-OMat takes no spins as input, and learned mostly from parallel ones.", "In the supercell the potential has 0.62 eV for the saddle that limits its own easiest path, and on the same structures, with no atom moved, a second potential, MACE-MPA-0, has 0.42 eV."]}, "run_times": {"this_property": ["The learned potential PET-OMat, relaxations and nudged elastic bands for an interstitial's hops, then single points of the smaller cell in MACE-MPA-0 (49 atoms, at least 8 paths, minima and saddles relaxed again with 289 atoms): 26 min on 16 vCPUs (AMD EPYC).", "The learned potential PET-OMat, finite-difference Hessian to precondition DFT's steps, 4 runs (49 atoms): 30 to 34 s each on 4 vCPUs (AMD EPYC), summing to 2.1 min.", "r²SCAN+U single point, 18 runs (49 atoms, 1 k-point, spin-polarised, charged cell): 33 s to 3.1 min each on 4 vCPUs (AMD EPYC), summing to 15 min.", "Together these used 7.9 vCPU-hours."]}}